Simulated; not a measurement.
{"formula": "AgCuIn2Te2Se2", "space_group": "C2", "property": "Seebeck coefficient against doping and temperature", "of": {"carriers": "holes"}, "method": {"name": "Boltzmann equation at a constant relaxation time, on HSE06's bands with spin–orbit coupling, as our own script fitted them to its levels and r²SCAN's", "program": "The DFT code and BoltzTraP2 26.3.1", "known_error": "In our tests on five undoped semimetals at 300 K, it had the wrong sign in two, and missed the measured coefficients by 8 to 79 μV/K, while it gave another, Fe₂VAl, a false gap of about 1 eV. In later tests with the DFT code on ScAs and WSi₂, whose bands overlap by over 1 eV, it had the right signs, and missed their small coefficients by up to 7 μV/K. In our tests on 16 doped crystals with gaps under 1 eV in r²SCAN, it missed 66 measured coefficients by 20 μV/K in the median, and nine in ten by under 70."}, "notes": ["BoltzTraP2 interpolated the bands from 199 k-points that symmetry leaves distinct, and misses further points near the edges by about 2 meV.", "Each mass is that of one parabolic band with as many holes and the same conductivity or Seebeck coefficient. Those are of the holes alone, and count the undoped crystal's own among them.", "The values without an axis are for grains of all orientations side by side. In so low a symmetry the axes are the conductivity's principal ones, which are found anew at each doping and temperature.", "While one sign of carrier conducts, the coefficient depends on how the relaxation time changes with energy, and not on its length. The second set of values has scattering in proportion to the density of states, which in doped crystals missed measurements by more, nearly always falling short, and sometimes had the wrong sign.", "Doping only moves the Fermi level in the static crystal's bands, which is crude at 10²¹ per cm³. Phonon drag and polarons are left out, and whether the crystal can be so doped or so heated isn't calculated.", "The remaining notes are on the crystal's structure and ground state.", "The ground state's two gaps alone don't show whether spin–orbit coupling has inverted the bands.", "r²SCAN+rVV10 puts Cu's and Ag's filled d levels too high, so such a compound's gap is typically 0.6 to 1.1 eV too narrow, and can close.", "With spin–orbit coupling a gap in r²SCAN+rVV10 is usually too narrow, unless the bands are inverted, so it needn't be nearer the real one than the gap without."], "caution": "Some of these results are doubtful; see the notes after them.", "values": {"net_doping_per_cm3": [1e+18, 1e+19, 1e+20, 1e+21], "seebeck_coefficient_microvolt_per_K": {"300 K": [394, 216, 102, 38], "600 K": [538, 347, 183, 78], "900 K": [293, 424, 247, 112]}, "seebeck_coefficient_with_scattering_by_density_of_states_microvolt_per_K": {"300 K": [289, 116, 36, 4], "600 K": [394, 232, 89, 16], "900 K": [-374, 224, 138, 33]}, "seebeck_coefficient_by_axis_microvolt_per_K": {"best conducting": {"300 K": [369, 192, 89, 41], "600 K": [516, 325, 171, 82], "900 K": [346, 411, 238, 115]}, "second": {"300 K": [429, 242, 106, 34], "600 K": [554, 361, 188, 71], "900 K": [283, 428, 247, 104]}, "third": {"300 K": [440, 260, 119, 38], "600 K": [571, 379, 200, 79], "900 K": [220, 442, 260, 115]}}, "conductivity_over_relaxation_time_1e18_per_ohm_m_s": {"300 K": [0.07, 0.62, 4.5, 33], "600 K": [0.049, 0.48, 4.2, 32], "900 K": [0.061, 0.41, 3.8, 31]}, "conductivity_over_relaxation_time_by_axis_1e18_per_ohm_m_s": {"best conducting": {"300 K": [0.13, 1.1, 6.1, 41], "600 K": [0.073, 0.7, 5.6, 41], "900 K": [0.077, 0.56, 5.0, 39]}, "second": {"300 K": [0.049, 0.49, 4.1, 32], "600 K": [0.042, 0.42, 3.9, 30], "900 K": [0.056, 0.37, 3.5, 28]}, "third": {"300 K": [0.032, 0.31, 3.2, 27], "600 K": [0.031, 0.31, 3.1, 27], "900 K": [0.049, 0.3, 2.9, 25]}}, "undoped_seebeck_coefficient_microvolt_per_K": {"600 K": -391, "900 K": -266}, "undoped_seebeck_coefficient_with_scattering_by_density_of_states_microvolt_per_K": {"600 K": -547, "900 K": -361}, "undoped_seebeck_coefficient_by_axis_microvolt_per_K": {"best conducting": {"600 K": -319, "900 K": -229}, "second": {"600 K": -456, "900 K": -298}, "third": {"600 K": -410, "900 K": -274}}, "undoped_conductivity_over_relaxation_time_1e18_per_ohm_m_s": {"600 K": 0.0048, "900 K": 0.075}, "undoped_conductivity_over_relaxation_time_by_axis_1e18_per_ohm_m_s": {"best conducting": {"600 K": 0.0053, "900 K": 0.081}, "second": {"600 K": 0.0046, "900 K": 0.073}, "third": {"600 K": 0.0045, "900 K": 0.072}}, "undoped_carriers_of_each_sign_per_cm3": {"600 K": 1.5e+16, "900 K": 2.8e+17}, "fermi_level_below_the_valence_band_top_eV": {"300 K": [-0.05, 0.02, 0.12, 0.36], "600 K": [-0.18, -0.06, 0.09, 0.34], "900 K": [-0.34, -0.16, 0.03, 0.32]}, "conductivity_mass_in_electron_masses": {"300 K": [0.41, 0.45, 0.63, 0.85], "600 K": [0.58, 0.59, 0.67, 0.87], "900 K": [0.69, 0.69, 0.74, 0.91]}, "seebeck_mass_in_electron_masses": {"300 K": [0.46, 0.51, 0.79, 1.3], "600 K": [0.72, 0.74, 0.89, 1.4], "900 K": [0.93, 0.94, 1.0, 1.4]}, "highest_power_factor_over_relaxation_time_1e10_W_per_m_K2_s": {"300 K": 5.2, "600 K": 20, "900 K": 38}, "doping_at_that_power_factor_per_cm3": {"300 K": 3e+20, "600 K": 1e+21, "900 K": 1e+21}, "seebeck_coefficient_at_that_power_factor_microvolt_per_K": {"300 K": 67, "600 K": 78, "900 K": 112}, "with_a_coefficient_of_at_least_100_microvolt_per_K": {"highest_power_factor_over_relaxation_time_1e10_W_per_m_K2_s": {"300 K": 4.6, "600 K": 18}, "doping_at_that_power_factor_per_cm3": {"300 K": 1e+20, "600 K": 5e+20}, "seebeck_coefficient_at_that_power_factor_microvolt_per_K": {"300 K": 100, "600 K": 101}}, "gap_of_these_bands_eV": 0.65}, "structure": {"cell": {"a": 8.601, "b": 12.203, "c": 6.131, "beta": 134.63}, "sites": [["Ag", "2a", 0, 0, 0], ["Cu", "2b", 0, 0.2774, 0.5], ["In", "2a", 0, 0.5085, 0], ["In", "2b", 0, 0.7693, 0.5], ["Te", "4c", 0.2244, 0.1469, 0.961], ["Se", "4c", 0.2337, 0.384, 0.4908]], "relaxed_in": "r²SCAN+rVV10", "starting_structure": "a calculated one from the Materials Project"}, "ground_state": {"method": "r²SCAN+rVV10", "program": "dft", "energy_above_hull_meV_per_atom": 26, "magnetic_order": "none"}, "notes_on_the_results": {"notes": ["The bands are r²SCAN's, corrected by a fit to HSE06's own levels at 38 k-points. Near the edges the fit misses a point that is left out of it by about 7 meV, on average.", "The bands have a gap of 0.65 eV, against a gap of 0.14 eV in r²SCAN with spin–orbit coupling. HSE06 was made self-consistent on a thin k-mesh, which can widen a narrow gap by about 0.05 eV.", "Within 0.3 eV of their top, the valence bands have maxima at Γ (one valley).", "The undoped crystal's own electrons and holes change the coefficient by 10 μV/K or more up to 10¹⁸ per cm³ at 900 K, and the second set's often at heavier doping and lower temperature too. Those values hang on the gap, and on giving electrons and holes the same relaxation time.", "The undoped values hang on the gap, and the coefficient above all on the assumption that electrons and holes have the same relaxation time. At 600 K they hold only for a perfect crystal, since a real one's defects can outnumber so few carriers. At 300 K the gap is too wide for the sums to give them.", "The highest power factor is sought among the dopings of 10¹⁷ to 10²¹ per cm³ that give the coefficient the carriers' own sign, and leave the Fermi level within 0.5 eV of the gap. At 600 and 900 K it is still rising at one of those limits. At 300 and 600 K its coefficient is under 100 μV/K in size, so the carriers' own conduction of heat would leave a poor thermoelectric."]}, "run_times": {"this_property": ["r²SCAN single point (8 atoms, 36 k-points): 9 s on 4 vCPUs (Intel Xeon Platinum 8488C).", "r²SCAN single point (8 atoms, 189 k-points): 3 s on one H100 GPU.", "r²SCAN single point with band energies, 2 runs (8 atoms, 96 k-points): 17 s (bands at 5 k-points) and 49 s (bands at 171 k-points) on 4 vCPUs (Intel Xeon 6975P-C).", "r²SCAN single point with band energies (8 atoms, 96 k-points, bands at 5 k-points): 3 s on one H100 GPU.", "r²SCAN+SOC single point with band energies, 7 runs (8 atoms, 75 k-points): from 14 s (bands at 8 k-points) to 36 s (bands at 64 k-points) on 16 vCPUs, summing to 2.9 min.", "Gaussian-process model of a hybrid's correction to the bands, 3 runs: 1 to 2 s each on 4 vCPUs (Intel Xeon), summing to 5 s.", "HSE06+SOC single point with band energies, 2 runs (8 atoms, 16 k-points, light settings): 3.2 min (bands at 12 k-points) and 5.3 min (bands at 18 k-points) on 16 vCPUs.", "BoltzTraP2, band interpolation and Boltzmann transport (8 atoms, 10 bands, 199 irreducible k-points): 26 s on 4 vCPUs (Intel Xeon).", "BoltzTraP2, band interpolation and search for valleys (8 atoms, 10 bands, 199 irreducible k-points): 20 s on 4 vCPUs (Intel Xeon).", "Together these used 3.2 vCPU-hours and 6 s of an H100."]}}